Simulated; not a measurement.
{"formula": "BaMg10Al2", "space_group": "Fmmm", "property": "optical response and colour of a metal", "method": {"name": "r²SCAN", "program": "dft", "known_error": "In our tests on 21 metals, its reflectance near 633 nm missed the measured one by 4 percentage points in the median, but by 19 to 28 in copper, TiN and AuAl₂, and in an earlier test by 38 in VN."}, "notes": ["The spectrum is that of independent particles, without local fields or spin–orbit coupling. The free electrons' damping isn't calculated, but taken as 0.1 eV. The transitions between bands are smeared by 0.1 eV, and their lifetimes, which would smooth peaks and dips, are left out.", "A reflectance is a flat surface's at normal incidence, and the colour is that of its mirror reflection in daylight. They and ε are means over polarisations. The film is free-standing and has that mean ε, and the sunlight is AM1.5G. The sphere is far smaller than the wavelength, and a value for a range is a mean over photon energy.", "The lowest plasmon is taken as the first energy at which ε₁ rises through zero with an ε₂ under 2, or under 5 if that zero is sharp. The strongest peak of energy loss can lie far higher. Over 8 eV ε₁ often grazes zero, so the plasmon can be many eV wide, and another zero could have counted. Its energy hasn't been tested against measurement."], "values": {"unscreened_plasma_energy_of_free_electrons_eV": 4.39, "least_unscreened_plasma_energy_over_polarisations_eV": 3.57, "polarisation_of_plasmon_and_onset": "along a", "lowest_plasmon_eV": 10.89, "interband_onset_eV": null, "reflectance_percent": {"450 nm": 80, "550 nm": 80, "633 nm": 79, "650 nm": 79}, "permittivity_at_633_nm": {"ε1": -24, "ε2": 21}, "interband_ε2": {"0.5 eV": 110, "0.75 eV": 86, "1 eV": 63, "1.25 eV": 53, "1.5 eV": 39, "2 eV": 19, "3 eV": 5.9, "5 eV": 1.3}, "plasmonic_quality_−ε1/ε2_at_633_nm": 1.2, "colour_CIELAB": {"L*": 91, "a*": 0, "b*": 0, "C*": 0}, "sunlight_absorbed_by_an_opaque_piece_percent": 21, "daylight_through_a_10_nm_film_percent": 20, "width_of_hyperbolic_range_eV": 0.0, "absorption_of_a_small_sphere_in_water_um2_per_um3": {"400 to 700 nm": 9.6, "700 to 1350 nm": 2.4}, "mean_interband_ε2_from_800_to_2500_nm": 67}, "structure": {"cell": {"a": 5.849, "b": 14.572, "c": 14.575}, "sites": [["Ba", "4a", 0, 0, 0], ["Mg", "8d", 0.25, 0, 0.25], ["Mg", "16m", 0, 0.1141, 0.3928], ["Mg", "16m", 0, 0.1809, 0.1736], ["Al", "8e", 0.25, 0.25, 0]], "relaxed_in": "r²SCAN", "starting_structure": "a calculated one from the Alexandria database"}, "ground_state": {"method": "r²SCAN", "program": "dft", "energy_above_hull_meV_per_atom": 13, "magnetic_order": "none"}, "notes_on_the_results": {"notes": ["The free electrons' plasma energy is 4.39 eV (5.3 along a, 3.6 along b and 4.1 along c). The plasmon is given for light polarised along a, where the crystal conducts best. With the transitions between bands, the lowest plasmon lies at 10.89 eV, where that polarisation's ε₁ rises through zero and ε₂, with the free electrons' part, is 0.10.", "For light polarised along a, the ε₂ of the transitions between bands is already over 1 at 0.3 eV, the lowest energy that is looked at, so no onset is given. A clear window, in which it stays under 1 just above the plasmon, is looked for only where the plasmon lies under 5 eV.", "At 633 nm, depending on the polarisation, it reflects 82% along a, 76% along b and 79% along c, a contrast of 6 points.", "The absorption of a small sphere of it in water has no strong, clear peak between 0.5 and 5 eV, but rises to 307 μm² per μm³ by 5 eV. The sphere's plasmon needs ε₁ near −3.5 and a small ε₂.", "From 0.61 eV to 0.71 eV, ε₁ is negative for one polarisation and positive for another. But to count as hyperbolic it has to be larger in size than ε₂ in both, and no such range is 0.05 eV wide. Within that stretch it comes nearest at 0.64 eV, where ε is −65 + 106i along a, 2.6 + 85i along b and −29 + 113i along c."]}, "run_times": {"this_property": ["r²SCAN single point with independent-particle optics (13 atoms, 180 k-points, 92 empty bands, k·p interpolation between the k-points): 44 min on 4 vCPUs (AMD EPYC)."]}}